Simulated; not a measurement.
{"formula": "SrAuGa6", "space_group": "P4/mmm", "property": "optical response and colour of a metal", "method": {"name": "r²SCAN", "program": "dft", "known_error": "In our tests on 21 metals, its reflectance near 633 nm missed the measured one by 4 percentage points in the median, but by 19 to 28 in copper, TiN and AuAl₂, and in an earlier test by 38 in VN."}, "notes": ["The spectrum is that of independent particles, without local fields or spin–orbit coupling. The free electrons' damping isn't calculated, but taken as 0.1 eV. The transitions between bands are smeared by 0.1 eV, and their lifetimes, which would smooth peaks and dips, are left out.", "A reflectance is a flat surface's at normal incidence, and the colour is that of its mirror reflection in daylight. They and ε are means over polarisations. The film is free-standing and has that mean ε, and the sunlight is AM1.5G. The sphere is far smaller than the wavelength, and a value for a range is a mean over photon energy. The dip is the lowest clear local minimum from 390 to 750 nm, and its place is only rough.", "The lowest plasmon is taken as the first energy at which ε₁ rises through zero with an ε₂ under 2, or under 5 if that zero is sharp. The strongest peak of energy loss can lie far higher. Over 8 eV ε₁ often grazes zero, so the plasmon can be many eV wide, and another zero could have counted. Its energy hasn't been tested against measurement."], "values": {"unscreened_plasma_energy_of_free_electrons_eV": 5.67, "least_unscreened_plasma_energy_over_polarisations_eV": 3.72, "polarisation_of_plasmon_and_onset": "across c", "lowest_plasmon_eV": 13.62, "interband_onset_eV": null, "reflectance_percent": {"450 nm": 59, "550 nm": 56, "633 nm": 54, "650 nm": 54}, "permittivity_at_633_nm": {"ε1": -2.3, "ε2": 19}, "dip_in_reflectance": {"wavelength_nm": 620, "reflectance_percent": 54}, "interband_ε2": {"0.5 eV": 47, "0.75 eV": 34, "1 eV": 29, "1.25 eV": 26, "1.5 eV": 21, "2 eV": 18, "3 eV": 20, "5 eV": 5.3}, "plasmonic_quality_−ε1/ε2_at_633_nm": 0.12, "colour_CIELAB": {"L*": 80, "a*": -1, "b*": -3, "C*": 3}, "sunlight_absorbed_by_an_opaque_piece_percent": 35, "daylight_through_a_10_nm_film_percent": 22, "width_of_hyperbolic_range_eV": 0.0, "absorption_of_a_small_sphere_in_water_um2_per_um3": {"400 to 700 nm": 12, "700 to 1350 nm": 4.9}, "mean_interband_ε2_from_800_to_2500_nm": 30}, "structure": {"cell": {"a": 4.511, "c": 7.918}, "sites": [["Sr", "1a", 0, 0, 0], ["Au", "1b", 0, 0, 0.5], ["Ga", "2h", 0.5, 0.5, 0.157], ["Ga", "4i", 0, 0.5, 0.3252]], "relaxed_in": "r²SCAN", "starting_structure": "a calculated one from the Open Quantum Materials Database"}, "ground_state": {"method": "r²SCAN", "program": "dft", "energy_above_hull_meV_per_atom": 0, "magnetic_order": "none"}, "notes_on_the_results": {"notes": ["The free electrons' plasma energy is 5.67 eV (6.4 across c and 3.7 along c). The plasmon is given for light polarised across c, where the crystal conducts best. With the transitions between bands, the lowest plasmon lies at 13.62 eV, where that polarisation's ε₁ rises through zero and ε₂, with the free electrons' part, is 0.41.", "For light polarised across c, the ε₂ of the transitions between bands is already over 1 at 0.3 eV, the lowest energy that is looked at, so no onset is given. A clear window, in which it stays under 1 just above the plasmon, is looked for only where the plasmon lies under 5 eV.", "At 633 nm, by axis, ε is −6.0 + 22i across c and 5.1 + 12i along c. Depending on the polarisation, it reflects 61% across c and 40% along c, a contrast of 21 points.", "The absorption of a small sphere of it in water has no strong, clear peak between 0.5 and 5 eV, but rises to 81 μm² per μm³ by 5 eV. The sphere's plasmon needs ε₁ near −3.5 and a small ε₂.", "From 1.84 eV to 3.09 eV, ε₁ is negative for one polarisation and positive for another, and that is the widest of several such stretches. But to count as hyperbolic it has to be larger in size than ε₂ in both, and no such range is 0.05 eV wide. Within that stretch it comes nearest at 2.63 eV, where ε is −8.3 + 19i across c and 9.9 + 22i along c."]}, "run_times": {"this_property": ["r²SCAN single point with independent-particle optics (8 atoms, 384 k-points, 52 empty bands, k·p interpolation between the k-points): 17 min on 4 vCPUs (AMD EPYC)."]}}